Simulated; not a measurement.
{"formula": "C5H6AgClN2O4", "space_group": "P-1", "property": "lattice thermal conductivity", "of": {"temperature_K": 600}, "method": {"name": "the phonons' Boltzmann equation with three-phonon, four-phonon and isotope scattering, and wave-like tunnelling between branches, on forces from r²SCAN+rVV10", "program": "The DFT code, phono3py 4.13 and FourPhonon 1.3, with our own scripts for the force constants", "known_error": "In our tests near 300 K, some in PBEsol, crystals that were too anharmonic for this method or had imaginary modes came out at 0.3 to 4 times the measured value."}, "notes": ["An element's sites are numbered in the order in which the structure lists them.", "Wavevectors q are in the reciprocal axes of the conventional cell.", "The remaining notes are on the crystal's structure and ground state.", "r²SCAN+rVV10 puts Cu's and Ag's filled d levels too high, so such a compound's gap is typically 0.6 to 1.1 eV too narrow, and can close."], "caution": "Some of these results are doubtful; see the notes after them.", "structure": {"cell": {"a": 4.991, "b": 8.864, "c": 9.461, "alpha": 93.17, "beta": 97.54, "gamma": 100.96}, "sites": [["Ag", "1a", 0, 0, 0], ["Ag", "1h", 0.5, 0.5, 0.5], ["C", "2i", 0.0312, 0.1967, 0.3619], ["C", "2i", 0.0272, 0.3895, 0.1942], ["C", "2i", 0.1155, 0.2567, 0.2377], ["C", "2i", 0.1439, 0.5467, 0.7275], ["C", "2i", 0.1398, 0.7321, 0.5659], ["O", "2i", 0.1664, 0.7992, 0.1898], ["O", "2i", 0.3991, 0.056, 0.8424], ["O", "2i", 0.4267, 0.2395, 0.6691], ["O", "2i", 0.4832, 0.6763, 0.084], ["N", "2i", 0.2306, 0.6064, 0.6098], ["N", "2i", 0.274, 0.1843, 0.1565], ["H", "2i", 0.0967, 0.0949, 0.4009], ["H", "2i", 0.0925, 0.4423, 0.1006], ["H", "2i", 0.2147, 0.4438, 0.759], ["H", "2i", 0.2071, 0.7751, 0.4688], ["H", "2i", 0.3776, 0.2522, 0.0896], ["H", "2i", 0.397, 0.1205, 0.2098], ["Cl", "2i", 0.4557, 0.7942, 0.1911]], "relaxed_in": "r²SCAN+rVV10", "starting_structure": "a measured one from the Crystallography Open Database"}, "values": {"conductivity_W_per_m_K": null}, "ground_state": {"method": "r²SCAN+rVV10", "program": "dft", "energy_above_hull_meV_per_atom": 631, "magnetic_order": "none"}, "notes_on_the_results": {"notes": ["The conductivity isn't settled, since at 600 K the calculated widths of its phonons are on average 50.0% of their frequencies, counting none as over 100%, and we trust this perturbation theory only up to 8%. Without four-phonon scattering, whose calculated rates are unsure once they are so high, the mean width would be 12.6%. The fitted force constants give no imaginary phonon.", "Much of the heat would pass by tunnelling between modes, which this method overestimates in a crystal of weakly bound layers, chains or molecules. The solution itself came to 3.84 W/(m K), as a mean over directions. That and the figures below may be far off, and count as no values. In our tests, crystals that were too anharmonic mostly came out at 0.4 to 0.9 times their measured conductivities, but CuI at 4 times. The force constants were fitted to the forces in 142 randomly displaced supercells, with Born charges found by perturbation theory with r²SCAN.", "By direction, the solution came to 3.17 W/(m K) along a, 4.63 along b and 4.54 along c, and its principal values are 1.46, 4.28 and 5.79. The lowest lies 37° from the normal to b and c. The lowest isn't settled, since much of it is tunnelling between modes, which this method overestimates across weakly bound layers or chains. The middle principal value, 4.28, may be too high, since 99% of it is tunnelling between modes, which this method overestimates across weakly bound chains or molecules.", "The heat capacity is 2.63 MJ/(m³ K). In displacements as large as classical thermal motion's, the cubic forces are 19% of the harmonic ones. The strongest bonds set that figure, which says little of a loosely held atom. Over all the modes, most of which carry little heat, the phonons' widths are on average 50.0% of their frequencies, and would be 12.6% without four-phonon scattering. Four-phonon collisions make 61% of the scattering of those that carry the heat.", "Half of the heat is carried by phonons below 168 cm⁻¹, and nine tenths below 577, in a spectrum that reaches 3510 and whose widest gap runs from 1657 to 3178. Half is carried by free paths of over 0.14 nm, in modes that hold 3.3% of the heat capacity. Half is carried by phonons that are faster than 1.3 km/s, and half by those that live longer than 0.12 ps. These medians follow whichever modes still carry the heat, so more scattering can raise them.", "By frequency, in steps of 100 cm⁻¹ from zero, the shares of the heat are 27, 34, 23, 2, 0, 3, 2, 0, 2 and 1%, with 4% above 1000. By branch, counted from the lowest at each wavevector, the first 6 carry 8, 7, 2, 2, 1 and 2%, and the other 108 together 79%.", "These are the 8 modes with the largest shares of the heat on this mesh of 105 wavevectors, each with its number of equivalent wavevectors, its frequency, speed and lifetime, and their joint share: branch 1 at q = (1/7, 1/5, 0), ×2, 13 cm⁻¹, 1.2 km/s, 1.2 ps, 2.4%; branch 2 at q = (1/7, 1/5, 1/3), ×2, 25 cm⁻¹, 2.1 km/s, 0.21 ps, 1.4%; branch 1 at q = (0, 1/5, 0), ×2, 13 cm⁻¹, 1.8 km/s, 0.27 ps, 1.3%; branch 2 at q = (0, 1/5, 0), ×2, 15 cm⁻¹, 2.4 km/s, 0.15 ps, 1.3%; branch 2 at q = (1/7, 0, 0), ×2, 21 cm⁻¹, 1.9 km/s, 0.17 ps, 1.2%; branch 28 at q = (3/7, −1/5, 0), ×2, 198 cm⁻¹, 2.2 km/s, 0.19 ps, 1.1%; branch 28 at q = (2/7, 2/5, −1/3), ×2, 210 cm⁻¹, 2.1 km/s, 0.21 ps, 1.1%; branch 29 at q = (3/7, −1/5, 0), ×2, 221 cm⁻¹, 1.6 km/s, 0.29 ps, 0.9%. The modes nearest Γ also stand for the longer waves that the mesh misses, so their shares, and those of the lowest frequencies, depend on the mesh. The four-phonon rates are sampled at random, so the lifetime and share of a mode that is scattered mostly that way can be far off.", "It would be 3% higher without four-phonon scattering, the same with one isotope of each element, and the same by relaxation times. Tunnelling between modes gives 100% of it, or 3.8 W/(m K), which is left out of the shares of the heat above. In grains of 100 nm, whose walls scatter every phonon, it is 3.84 W/(m K), or 100% as much. That includes 3.8 W/(m K) of tunnelling, which was calculated again with the walls' scattering added to the modes' widths. Of the heat in those grains, tunnelling aside, half is carried below 168 cm⁻¹ and nine tenths below 577, and the lowest three branches carry 17%. Tunnelling isn't calculated again for the mean values without four-phonon scattering and with one isotope of each element, but is held at 3.8 W/(m K).", "By the fitted force constants, the lowest optical mode at Γ is 35 cm⁻¹, with 53% of its kinetic energy on Ag (27% on Ag2 and 26% on Ag1), 25% on O (15% on O1) and 11% on C; and the lowest mode of the waves that double the cell, at q = (0, 1/2, 1/2), is 16 cm⁻¹, with 62% of its kinetic energy on Ag (43% on Ag2 and 19% on Ag1), 14% on O and 10% on C. Under 40 cm⁻¹ the fit can be off by tens of cm⁻¹, and can hide a weak instability. A mode can be low because its atoms are heavy, so these shares needn't show which atom is held most loosely.", "At 600 K its phonons are strongly damped. Heat then also shifts their frequencies, which is left out, and can change the value by a third or more. The widths and the four-phonon share may be too high, and the conductivity too low, since the crystal has stiff bonds, with phonons up to 3510 cm⁻¹, and where such bonds swing, as in a molecular ion, this method can overstate four-phonon scattering. Hydrogen's zero-point motion is large, and its effect on the force constants is left out. In our test, r²SCAN gave LiH 1.5 times its measured conductivity, and NaH 3 times a pressed pellet's.", "In its harmonic spectrum, by frozen waves, a mode at Γ or on the zone's boundary is too soft, beside the calculation's noise, to be sure of its frequency or that it's real."]}, "run_times": {"this_property": ["Drawing of randomly displaced supercells: 8 s on 4 vCPUs (AMD EPYC).", "r²SCAN+rVV10 single point, 146 runs: from 6 s (114 atoms, 3 k-points) to 53 s (190 atoms, 3 k-points) on 16 vCPUs, summing to 50 min.", "r²SCAN DFPT permittivity and Born charges with their ground state (38 atoms, 30 k-points, further k-points of its own for the field's response): 25 s on 16 vCPUs (Intel Xeon).", "phono3py and FourPhonon, phonon Boltzmann transport with three-phonon scattering and randomly sampled four-phonon processes, after a fit of force constants to given forces (38 atoms, 105 three-phonon q-points): 41 min on 32 vCPUs (AMD EPYC).", "Together these used 35 vCPU-hours."]}}